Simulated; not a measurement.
{"material": "amorphous Ti₀.₇Hf₀.₃O₁.₇₁N₀.₁₉ on InGaP₂", "family": "amorphous insulators on silicon, germanium and other cubic channels", "design": {"channel": "InGaP2", "host": "Ti", "guest": "Hf", "share": 0.3, "nitrogen": 0.1}, "what": "one periodic stack of amorphous Ti₀.₇Hf₀.₃O₁.₇₁N₀.₁₉ and InGaP₂(001), with two interfaces", "formula": "Ga24Hf14In24Ti32N10O89P40", "method": "A stack is periodic, with two abrupt interfaces on InGaP₂(001), and has no native oxide, interlayer, hydrogen or fixed charge. Both of the channel's faces end in Ga and In. The insulator has just enough extra anions to take the electrons of the faces' cut bonds. The channel is an unstrained, ordered cell of eight atoms, and not a random alloy. The insulator was melted and quenched between the faces by the learned potential PET-MAD, with every mass set to 25 u, under restraints that keep the channel whole, its back bonds free of anions, the anions apart and the film unpolarised. Then r²SCAN relaxed it for up to about eight steps at one k-point, with the channel's inner planes held, and lined up the two sides by the potentials at their atoms. The insulator's edges are medians over 6 cells of the glass alone, which PET-MAD quenched and r²SCAN relaxed. They are from PBE0 with 1/ε∞ of exact exchange, in one snapshot of PET-MAD's zero-point and 300 K vibrations. The channel's edges are HSE06's at r²SCAN's lattice, with the valence edge raised as spin–orbit coupling raises r²SCAN's. The code is our DFT code, but for the channel's lattice and spin–orbit shift and the glass's ε∞, which are VASP's.", "check_against_measurements": {"summary": "This method failed its check, against internal photoemission from one group on 12 channels and photoemission from seven groups on silicon. Between channels, a change in the insulator's conduction edge over the channel's valence edge was 0.68 eV off (root mean square), where 0.5 was allowed and predicting no change gives 0.70. A change of insulator was 0.69 eV off for electrons, against 0.64, and 0.87 for holes, against 0.92. Without silica, both were about twice as far off as predicting no change. Against internal photoemission, the conduction edges of insulators other than silica lay 0.5 eV too low on silicon, on average, and 0.5 eV too high on germanium. Barriers for holes were 0.7 eV too high on average, and Al₂O₃'s and HfO₂'s on silicon 0.9 to 2.3 eV too high. Nine of the alloy channels weren't compared, SiGe among them. The channel's gap, which the barrier for electrons subtracts, is unchecked, as are the density, the permittivity and the bonds.", "properties": {}}, "caveats": ["The potential feels no long-range field, and it sets where the ions near the interface end up, and so the interface's dipole. Melting eight pairs again in r²SCAN moved their mean barriers by up to 0.7 eV, and the standard errors leave that out.", "A stack has a gap if r²SCAN gives it over 0.3 eV at its one k-point. The others are averaged in, and the mean is unsound if they are the majority.", "By our own rule, a cell is partly crystallised if its cations' strongest Bragg peak is over half a perfect crystal's. Glassy ones have 0.15 to 0.4 of it, and some lie between.", "The hybrid's gaps of these glasses can miss those of real films by about 2 eV either way. Silica's is 9.9 eV against a measured 8.9 (Afanas'ev and Stesmans, 2000)."], "this_stack": {"electron_barrier_ev": 0.615, "hole_barrier_ev": 1.886, "r2scan_gap_at_one_k_point_ev": 1.465}, "mean_of_all_stacks": {"electron_barrier_ev": 0.681, "hole_barrier_ev": 1.821, "percent_with_a_gap": 100.0}, "partly_crystallised": false, "strongest_bragg_peak_of_the_cations": 0.22, "mean_atom_of_the_channel_faces": {"bonds_to_insulator_anions": 2.438, "bonds_to_insulator_cations": 0.25, "bonds_along_the_face": 0.0, "share_with_under_four_bonds": 0.062}, "largest_force_left_ev_angstrom": 0.08, "quench_ps": 13.8, "structure_from_learned_potential": {"lattice_angstrom": [[11.355, 0.0, 0.0], [0.0, 11.355, 0.0], [0.0, 0.0, 31.247]], "sites_fractional": [["Ga", 0.0126, 0.9749, 0.4578], ["In", 0.2385, 0.2587, 0.4621], ["Ga", 0.0018, 0.5093, 0.442], ["In", 0.2282, 0.7335, 0.4569], ["Ga", 0.5076, 0.0246, 0.4541], ["In", 0.7515, 0.2475, 0.4495], ["Ga", 0.4717, 0.4897, 0.4566], ["In", 0.7759, 0.7965, 0.4717], ["P", 0.1136, 0.3658, 0.4055], ["P", 0.3783, 0.1373, 0.4115], ["P", 0.1176, 0.8665, 0.4063], ["P", 0.3866, 0.6338, 0.411], ["P", 0.6082, 0.3793, 0.4114], ["P", 0.8965, 0.1176, 0.4107], ["P", 0.618, 0.8758, 0.415], ["P", 0.876, 0.6456, 0.4108], ["Ga", 0.9977, 0.2446, 0.3624], ["In", 0.2527, 0.0025, 0.3648], ["Ga", 0.9963, 0.748, 0.3624], ["In", 0.2527, 0.5012, 0.3646], ["Ga", 0.4988, 0.2516, 0.3641], ["In", 0.7502, 0.9983, 0.3656], ["Ga", 0.5053, 0.7554, 0.3654], ["In", 0.7507, 0.5068, 0.3659], ["P", 0.1144, 0.125, 0.318], ["P", 0.3856, 0.375, 0.318], ["P", 0.1144, 0.625, 0.318], ["P", 0.3856, 0.875, 0.318], ["P", 0.6144, 0.125, 0.318], ["P", 0.8856, 0.375, 0.318], ["P", 0.6144, 0.625, 0.318], ["P", 0.8856, 0.875, 0.318], ["Ga", 0.0, 0.0, 0.2725], ["In", 0.25, 0.25, 0.2725], ["Ga", 0.0, 0.5, 0.2725], ["In", 0.25, 0.75, 0.2725], ["Ga", 0.5, 0.0, 0.2725], ["In", 0.75, 0.25, 0.2725], ["Ga", 0.5, 0.5, 0.2725], ["In", 0.75, 0.75, 0.2725], ["P", 0.1144, 0.375, 0.2271], ["P", 0.3856, 0.125, 0.2271], ["P", 0.1144, 0.875, 0.2271], ["P", 0.3856, 0.625, 0.2271], ["P", 0.6144, 0.375, 0.2271], ["P", 0.8856, 0.125, 0.2271], ["P", 0.6144, 0.875, 0.2271], ["P", 0.8856, 0.625, 0.2271], ["Ga", 0.0, 0.25, 0.1817], ["In", 0.25, 0.0, 0.1817], ["Ga", 0.0, 0.75, 0.1817], ["In", 0.25, 0.5, 0.1817], ["Ga", 0.5, 0.25, 0.1817], ["In", 0.75, 0.0, 0.1817], ["Ga", 0.5, 0.75, 0.1817], ["In", 0.75, 0.5, 0.1817], ["P", 0.1144, 0.125, 0.1363], ["P", 0.3856, 0.375, 0.1363], ["P", 0.1144, 0.625, 0.1363], ["P", 0.3856, 0.875, 0.1363], ["P", 0.6144, 0.125, 0.1363], ["P", 0.8856, 0.375, 0.1363], ["P", 0.6144, 0.625, 0.1363], ["P", 0.8856, 0.875, 0.1363], ["Ga", 0.0058, 0.9996, 0.0901], ["In", 0.2499, 0.2503, 0.0877], ["Ga", 0.9969, 0.5067, 0.0907], ["In", 0.2553, 0.7453, 0.0891], ["Ga", 0.5001, 0.9999, 0.0933], ["In", 0.7543, 0.2473, 0.0907], ["Ga", 0.49, 0.5033, 0.0914], ["In", 0.7536, 0.7495, 0.0913], ["P", 0.106, 0.3822, 0.0431], ["P", 0.3928, 0.1168, 0.0431], ["P", 0.1449, 0.8942, 0.0431], ["P", 0.3709, 0.6069, 0.0404], ["P", 0.6193, 0.393, 0.0486], ["P", 0.8847, 0.1139, 0.0442], ["P", 0.6153, 0.8787, 0.0496], ["P", 0.8963, 0.6418, 0.0434], ["Ga", 0.967, 0.2728, 0.0041], ["In", 0.3008, 0.9744, 0.9851], ["Ga", 0.0224, 0.7865, 0.9999], ["In", 0.1872, 0.5201, 0.9852], ["Ga", 0.5431, 0.2303, 0.0157], ["In", 0.7345, 0.0006, 0.9972], ["Ga", 0.5123, 0.7344, 0.0107], ["In", 0.7548, 0.5145, 0.0005], ["O", 0.9847, 0.901, 0.9587], ["O", 0.452, 0.9663, 0.7394], ["O", 0.654, 0.1285, 0.7063], ["Ti", 0.5057, 0.7966, 0.71], ["O", 0.3091, 0.9259, 0.9147], ["Hf", 0.5909, 0.0639, 0.7726], ["O", 0.8761, 0.7512, 0.9051], ["Ti", 0.8542, 0.1272, 0.6114], ["O", 0.2389, 0.2665, 0.7222], ["O", 0.9785, 0.3424, 0.8627], ["Ti", 0.9798, 0.6011, 0.5875], ["O", 0.5213, 0.3144, 0.593], ["Ti", 0.1748, 0.2488, 0.5693], ["O", 0.9079, 0.4193, 0.4786], ["O", 0.4203, 0.0982, 0.6631], ["O", 0.0012, 0.5459, 0.642], ["O", 0.0838, 0.6713, 0.9642], ["Hf", 0.3313, 0.1099, 0.7167], ["O", 0.0309, 0.4613, 0.9413], ["O", 0.1555, 0.16, 0.8754], ["O", 0.9437, 0.901, 0.7035], ["O", 0.8095, 0.5705, 0.9384], ["O", 0.3565, 0.5672, 0.8059], ["O", 0.0376, 0.6001, 0.8707], ["Ti", 0.3019, 0.0878, 0.8938], ["Ti", 0.0635, 0.2017, 0.7218], ["Hf", 0.3565, 0.8932, 0.7941], ["Hf", 0.4007, 0.7758, 0.9096], ["Ti", 0.5664, 0.328, 0.7673], ["Hf", 0.2301, 0.6192, 0.7632], ["O", 0.0402, 0.3592, 0.6954], ["O", 0.4998, 0.7468, 0.7657], ["Ti", 0.4516, 0.7211, 0.6163], ["Ti", 0.2558, 0.0262, 0.524], ["O", 0.3343, 0.7328, 0.7112], ["O", 0.4652, 0.8588, 0.6507], ["O", 0.4163, 0.9784, 0.504], ["Ti", 0.0233, 0.5458, 0.7204], ["Hf", 0.7856, 0.2276, 0.9379], ["O", 0.1781, 0.8657, 0.667], ["N", 0.93, 0.8808, 0.4964], ["N", 0.0841, 0.5175, 0.7759], ["N", 0.2163, 0.5318, 0.6997], ["O", 0.7472, 0.8558, 0.9553], ["O", 0.2903, 0.1859, 0.5228], ["O", 0.8221, 0.3421, 0.9864], ["Ti", 0.9731, 0.6032, 0.9227], ["O", 0.2497, 0.3971, 0.9388], ["O", 0.7571, 0.0382, 0.6449], ["O", 0.9807, 0.01, 0.6185], ["Ti", 0.1338, 0.9975, 0.6349], ["Ti", 0.8069, 0.6147, 0.7851], ["O", 0.3124, 0.6379, 0.5215], ["Hf", 0.8017, 0.9874, 0.7096], ["Ti", 0.6293, 0.5935, 0.5459], ["Hf", 0.9509, 0.8869, 0.5613], ["O", 0.893, 0.7348, 0.5823], ["O", 0.8247, 0.222, 0.511], ["O", 0.7175, 0.3326, 0.7473], ["O", 0.2745, 0.1279, 0.9482], ["Hf", 0.9946, 0.3651, 0.6292], ["O", 0.6475, 0.1646, 0.9784], ["Ti", 0.3105, 0.4746, 0.8919], ["Ti", 0.227, 0.3804, 0.6804], ["N", 0.833, 0.2852, 0.6428], ["Hf", 0.1004, 0.881, 0.7305], ["O", 0.1889, 0.4205, 0.8593], ["O", 0.4637, 0.204, 0.7489], ["O", 0.0145, 0.9388, 0.7853], ["O", 0.8358, 0.0241, 0.5616], ["O", 0.6436, 0.8896, 0.6978], ["Ti", 0.0268, 0.4765, 0.833], ["Ti", 0.5074, 0.5681, 0.7906], ["O", 0.2873, 0.4018, 0.559], ["O", 0.6397, 0.3878, 0.6674], ["O", 0.8907, 0.1589, 0.7136], ["O", 0.7094, 0.4756, 0.5788], ["N", 0.7609, 0.9949, 0.7741], ["N", 0.1342, 0.088, 0.6861], ["Ti", 0.232, 0.7558, 0.5611], ["O", 0.583, 0.7454, 0.8969], ["Ti", 0.2292, 0.5078, 0.5159], ["Hf", 0.564, 0.0098, 0.6488], ["N", 0.5146, 0.4817, 0.7393], ["O", 0.6184, 0.1303, 0.4777], ["Ti", 0.8581, 0.9101, 0.8113], ["O", 0.5519, 0.419, 0.8163], ["Ti", 0.759, 0.2529, 0.6993], ["O", 0.5368, 0.5206, 0.5085], ["O", 0.1236, 0.5779, 0.4742], ["O", 0.2189, 0.8466, 0.5112], ["Ti", 0.5182, 0.8957, 0.5476], ["Ti", 0.5973, 0.8019, 0.8372], ["Hf", 0.0957, 0.3113, 0.907], ["O", 0.6511, 0.9134, 0.5131], ["O", 0.3724, 0.8355, 0.5746], ["O", 0.1068, 0.3297, 0.5168], ["O", 0.6006, 0.2054, 0.8118], ["O", 0.5683, 0.7406, 0.5728], ["O", 0.2681, 0.9997, 0.8361], ["O", 0.9993, 0.2313, 0.5804], ["O", 0.2191, 0.7835, 0.7851], ["Ti", 0.7195, 0.7165, 0.9312], ["Ti", 0.4029, 0.4125, 0.6005], ["O", 0.8059, 0.0562, 0.932], ["Ti", 0.217, 0.6942, 0.6751], ["N", 0.178, 0.3261, 0.6232], ["O", 0.7189, 0.2042, 0.5828], ["O", 0.8627, 0.5667, 0.7326], ["O", 0.42, 0.7889, 0.846], ["Hf", 0.6892, 0.085, 0.5351], ["N", 0.5658, 0.0147, 0.582], ["O", 0.2911, 0.6762, 0.6192], ["O", 0.7318, 0.6601, 0.5129], ["O", 0.1365, 0.0574, 0.4866], ["O", 0.9561, 0.9805, 0.8613], ["O", 0.2014, 0.0775, 0.5824], ["O", 0.5329, 0.9494, 0.8157], ["O", 0.4847, 0.549, 0.6035], ["O", 0.3163, 0.6262, 0.9137], ["O", 0.436, 0.1698, 0.8783], ["O", 0.6295, 0.6545, 0.9788], ["Ti", 0.6804, 0.3477, 0.6092], ["O", 0.3911, 0.4043, 0.6617], ["O", 0.4256, 0.8259, 0.973], ["O", 0.2371, 0.9947, 0.7549], ["O", 0.4529, 0.4082, 0.8877], ["O", 0.9392, 0.449, 0.57], ["O", 0.9781, 0.2254, 0.9462], ["O", 0.1167, 0.8541, 0.584], ["Ti", 0.9411, 0.3336, 0.5246], ["Hf", 0.1012, 0.0547, 0.8232], ["Ti", 0.541, 0.2877, 0.8641], ["O", 0.1201, 0.6154, 0.5614], ["O", 0.0729, 0.1766, 0.7791], ["O", 0.8683, 0.5141, 0.8204], ["O", 0.3239, 0.4271, 0.4746], ["O", 0.7332, 0.8732, 0.852], ["O", 0.6491, 0.6519, 0.812], ["Ti", 0.8886, 0.916, 0.9145], ["N", 0.0891, 0.7015, 0.7182], ["Ti", 0.5221, 0.4941, 0.6812], ["O", 0.6741, 0.2869, 0.8956], ["O", 0.8654, 0.759, 0.7921], ["O", 0.5339, 0.6598, 0.6738]]}, "structure_after_r2scan": {"lattice_angstrom": [[11.355, 0.0, 0.0], [0.0, 11.355, 0.0], [0.0, 0.0, 31.247]], "sites_fractional": [["Ga", 0.0129, 0.9729, 0.4572], ["In", 0.2358, 0.248, 0.462], ["Ga", 0.0022, 0.5039, 0.4422], ["In", 0.2253, 0.7297, 0.4569], ["Ga", 0.5068, 0.0178, 0.4538], ["In", 0.7489, 0.242, 0.4506], ["Ga", 0.47, 0.4854, 0.4543], ["In", 0.7802, 0.7905, 0.4696], ["P", 0.114, 0.3615, 0.4056], ["P", 0.3795, 0.1342, 0.4114], ["P", 0.1164, 0.8633, 0.4058], ["P", 0.3856, 0.6338, 0.4106], ["P", 0.6083, 0.3747, 0.4112], ["P", 0.8959, 0.1167, 0.411], ["P", 0.618, 0.8711, 0.4146], ["P", 0.8781, 0.6421, 0.4105], ["Ga", 0.9965, 0.2437, 0.3622], ["In", 0.2517, 0.0009, 0.3649], ["Ga", 0.996, 0.7466, 0.3618], ["In", 0.2515, 0.4999, 0.365], ["Ga", 0.4984, 0.2494, 0.3638], ["In", 0.7492, 0.9973, 0.3659], ["Ga", 0.5045, 0.7538, 0.3648], ["In", 0.7497, 0.5043, 0.366], ["P", 0.1144, 0.125, 0.318], ["P", 0.3856, 0.375, 0.318], ["P", 0.1144, 0.625, 0.318], ["P", 0.3856, 0.875, 0.318], ["P", 0.6144, 0.125, 0.318], ["P", 0.8856, 0.375, 0.318], ["P", 0.6144, 0.625, 0.318], ["P", 0.8856, 0.875, 0.318], ["Ga", 0.0, 0.0, 0.2725], ["In", 0.25, 0.25, 0.2725], ["Ga", 0.0, 0.5, 0.2725], ["In", 0.25, 0.75, 0.2725], ["Ga", 0.5, 0.0, 0.2725], ["In", 0.75, 0.25, 0.2725], ["Ga", 0.5, 0.5, 0.2725], ["In", 0.75, 0.75, 0.2725], ["P", 0.1144, 0.375, 0.2271], ["P", 0.3856, 0.125, 0.2271], ["P", 0.1144, 0.875, 0.2271], ["P", 0.3856, 0.625, 0.2271], ["P", 0.6144, 0.375, 0.2271], ["P", 0.8856, 0.125, 0.2271], ["P", 0.6144, 0.875, 0.2271], ["P", 0.8856, 0.625, 0.2271], ["Ga", 0.0, 0.25, 0.1817], ["In", 0.25, 0.0, 0.1817], ["Ga", 0.0, 0.75, 0.1817], ["In", 0.25, 0.5, 0.1817], ["Ga", 0.5, 0.25, 0.1817], ["In", 0.75, 0.0, 0.1817], ["Ga", 0.5, 0.75, 0.1817], ["In", 0.75, 0.5, 0.1817], ["P", 0.1144, 0.125, 0.1363], ["P", 0.3856, 0.375, 0.1363], ["P", 0.1144, 0.625, 0.1363], ["P", 0.3856, 0.875, 0.1363], ["P", 0.6144, 0.125, 0.1363], ["P", 0.8856, 0.375, 0.1363], ["P", 0.6144, 0.625, 0.1363], ["P", 0.8856, 0.875, 0.1363], ["Ga", 0.0062, 0.999, 0.0897], ["In", 0.2491, 0.2505, 0.0874], ["Ga", 0.9984, 0.5053, 0.0901], ["In", 0.2553, 0.7449, 0.0887], ["Ga", 0.4996, 0.9999, 0.093], ["In", 0.7536, 0.2472, 0.0906], ["Ga", 0.4896, 0.5029, 0.0911], ["In", 0.7528, 0.7494, 0.0914], ["P", 0.1063, 0.3819, 0.0415], ["P", 0.3888, 0.1128, 0.043], ["P", 0.1426, 0.8909, 0.0422], ["P", 0.3696, 0.6052, 0.0396], ["P", 0.6173, 0.3914, 0.0481], ["P", 0.8817, 0.1112, 0.0442], ["P", 0.6131, 0.8762, 0.0488], ["P", 0.8937, 0.6393, 0.0433], ["Ga", 0.9635, 0.2703, 0.0041], ["In", 0.3, 0.9657, 0.9846], ["Ga", 0.0171, 0.7786, 0.0006], ["In", 0.1878, 0.52, 0.9823], ["Ga", 0.5383, 0.2283, 0.0161], ["In", 0.7325, 0.9962, 0.9962], ["Ga", 0.5107, 0.7327, 0.0092], ["In", 0.7527, 0.5132, 0.9995], ["O", 0.9705, 0.8959, 0.9619], ["O", 0.4505, 0.9551, 0.738], ["O", 0.6492, 0.1127, 0.7063], ["Ti", 0.5053, 0.7838, 0.7103], ["O", 0.3, 0.9132, 0.9117], ["Hf", 0.5872, 0.049, 0.772], ["O", 0.8711, 0.7466, 0.905], ["Ti", 0.8522, 0.1172, 0.6108], ["O", 0.2333, 0.2511, 0.7239], ["O", 0.9759, 0.3273, 0.8613], ["Ti", 0.9792, 0.5913, 0.5874], ["O", 0.5106, 0.3019, 0.593], ["Ti", 0.1745, 0.2372, 0.568], ["O", 0.9074, 0.4125, 0.4782], ["O", 0.4171, 0.0841, 0.6614], ["O", 0.9994, 0.5342, 0.6418], ["O", 0.0774, 0.6677, 0.9627], ["Hf", 0.3289, 0.096, 0.7149], ["O", 0.0278, 0.4566, 0.94], ["O", 0.1509, 0.1493, 0.8772], ["O", 0.9404, 0.8851, 0.7056], ["O", 0.8044, 0.5652, 0.9368], ["O", 0.3541, 0.5523, 0.8044], ["O", 0.0262, 0.5917, 0.8683], ["Ti", 0.2983, 0.0748, 0.8924], ["Ti", 0.0613, 0.1887, 0.7213], ["Hf", 0.3466, 0.8816, 0.7926], ["Hf", 0.3923, 0.7632, 0.9083], ["Ti", 0.5627, 0.3122, 0.7649], ["Hf", 0.2262, 0.6014, 0.7635], ["O", 0.0391, 0.3463, 0.6941], ["O", 0.5013, 0.7397, 0.767], ["Ti", 0.4508, 0.705, 0.6171], ["Ti", 0.2563, 0.0159, 0.523], ["O", 0.3324, 0.7238, 0.7123], ["O", 0.4635, 0.8446, 0.6506], ["O", 0.417, 0.9689, 0.5037], ["Ti", 0.0161, 0.53, 0.72], ["Hf", 0.7783, 0.2242, 0.9388], ["O", 0.1669, 0.8522, 0.6688], ["N", 0.9323, 0.8766, 0.4962], ["N", 0.0795, 0.5, 0.7753], ["N", 0.2207, 0.5197, 0.6994], ["O", 0.7311, 0.8554, 0.9502], ["O", 0.2911, 0.1776, 0.5236], ["O", 0.8194, 0.3406, 0.9862], ["Ti", 0.9672, 0.5974, 0.9215], ["O", 0.2452, 0.3825, 0.939], ["O", 0.7557, 0.0286, 0.6448], ["O", 0.9769, 0.9978, 0.6185], ["Ti", 0.1303, 0.9845, 0.6344], ["Ti", 0.8019, 0.5987, 0.7843], ["O", 0.312, 0.6318, 0.5209], ["Hf", 0.7996, 0.9728, 0.7088], ["Ti", 0.6361, 0.5846, 0.542], ["Hf", 0.9499, 0.8765, 0.5612], ["O", 0.8908, 0.7238, 0.5812], ["O", 0.8232, 0.215, 0.512], ["O", 0.7144, 0.3172, 0.7448], ["O", 0.2828, 0.1164, 0.947], ["Hf", 0.9943, 0.3542, 0.6285], ["O", 0.6437, 0.1624, 0.9794], ["Ti", 0.306, 0.4608, 0.8926], ["Ti", 0.2258, 0.3671, 0.6819], ["N", 0.8314, 0.2745, 0.6414], ["Hf", 0.0943, 0.8596, 0.7339], ["O", 0.1832, 0.4149, 0.8596], ["O", 0.459, 0.19, 0.7481], ["O", 0.0131, 0.9219, 0.7885], ["O", 0.8355, 0.0147, 0.5609], ["O", 0.6429, 0.8749, 0.697], ["Ti", 0.0186, 0.464, 0.8323], ["Ti", 0.5056, 0.5483, 0.7895], ["O", 0.2858, 0.3935, 0.5566], ["O", 0.6348, 0.3766, 0.6654], ["O", 0.888, 0.1444, 0.7123], ["O", 0.7, 0.4625, 0.5766], ["N", 0.7575, 0.9782, 0.7734], ["N", 0.1321, 0.0844, 0.6822], ["Ti", 0.2304, 0.7447, 0.5615], ["O", 0.5715, 0.7301, 0.8944], ["Ti", 0.2328, 0.5, 0.5139], ["Hf", 0.5613, 0.9958, 0.6487], ["N", 0.5129, 0.4669, 0.7379], ["O", 0.6197, 0.1201, 0.4777], ["Ti", 0.8512, 0.8926, 0.8114], ["O", 0.548, 0.4018, 0.8147], ["Ti", 0.7562, 0.2363, 0.6976], ["O", 0.5366, 0.5185, 0.5059], ["O", 0.1234, 0.5733, 0.4742], ["O", 0.2172, 0.8417, 0.5118], ["Ti", 0.5179, 0.8794, 0.547], ["Ti", 0.5839, 0.7856, 0.8335], ["Hf", 0.0905, 0.3035, 0.9073], ["O", 0.6508, 0.899, 0.5129], ["O", 0.3744, 0.8194, 0.5741], ["O", 0.1045, 0.314, 0.5155], ["O", 0.599, 0.1909, 0.8103], ["O", 0.5656, 0.7172, 0.5729], ["O", 0.2536, 0.9896, 0.8326], ["O", 0.0012, 0.2214, 0.5811], ["O", 0.2117, 0.7672, 0.7847], ["Ti", 0.7117, 0.7109, 0.928], ["Ti", 0.385, 0.3895, 0.6035], ["O", 0.8028, 0.0545, 0.9326], ["Ti", 0.217, 0.6856, 0.6756], ["N", 0.1858, 0.3204, 0.622], ["O", 0.7103, 0.1899, 0.5831], ["O", 0.858, 0.5508, 0.7315], ["O", 0.4072, 0.7757, 0.8445], ["Hf", 0.687, 0.0702, 0.5351], ["N", 0.5645, 0.9963, 0.582], ["O", 0.2852, 0.6723, 0.6199], ["O", 0.7414, 0.65, 0.5103], ["O", 0.1426, 0.0544, 0.4835], ["O", 0.9409, 0.9717, 0.8621], ["O", 0.1964, 0.0655, 0.5808], ["O", 0.523, 0.9372, 0.8151], ["O", 0.4633, 0.529, 0.613], ["O", 0.3101, 0.6122, 0.9169], ["O", 0.4327, 0.1535, 0.8748], ["O", 0.628, 0.6528, 0.9774], ["Ti", 0.6705, 0.3346, 0.6073], ["O", 0.3899, 0.3713, 0.6654], ["O", 0.4229, 0.8214, 0.9708], ["O", 0.235, 0.9732, 0.7488], ["O", 0.4456, 0.3922, 0.8853], ["O", 0.9386, 0.4395, 0.5697], ["O", 0.9748, 0.2206, 0.9466], ["O", 0.1151, 0.8436, 0.5842], ["Ti", 0.9399, 0.3251, 0.5238], ["Hf", 0.0857, 0.0472, 0.8263], ["Ti", 0.5376, 0.2723, 0.8619], ["O", 0.1199, 0.6059, 0.5617], ["O", 0.0659, 0.1594, 0.7786], ["O", 0.8593, 0.4957, 0.8198], ["O", 0.3242, 0.4202, 0.4727], ["O", 0.722, 0.851, 0.849], ["O", 0.6453, 0.6327, 0.81], ["Ti", 0.8791, 0.9099, 0.9163], ["N", 0.0856, 0.6819, 0.7179], ["Ti", 0.5147, 0.479, 0.6784], ["O", 0.6683, 0.2763, 0.8947], ["O", 0.8654, 0.7407, 0.7917], ["O", 0.5335, 0.6483, 0.6749]]}, "definitions": "The barrier for holes is the channel's valence edge less the insulator's, and that for electrons is the insulator's conduction edge less the channel's. By our own rule, the glass's valence edge passes over one filled level for every 20 anions, which in oxides usually puts it 0.2 to 0.7 eV under the highest, and with nitrogen can put it further. Its conduction edge passes over up to as many empty levels that are spread over fewer than ten atoms.", "run_times": ["r²SCAN and HSE06 on the channel's crystal in our DFT code (8 atoms): 85 s on 16 vCPUs (Intel Xeon).", "melt, quench and vibrations of the glass with PET-MAD, 6 runs (105 atoms): 2,094 to 2,647 s each on 4 vCPUs (AMD EPYC).", "r²SCAN relaxation of the glass in our DFT code, 6 runs (105 atoms): 173 to 1,359 s each on 16 vCPUs (AMD EPYC, Intel Xeon).", "levels of the glass in our DFT code, once with HSE06 and twice with dielectric-dependent PBE0, 6 runs (105 atoms): 289 to 811 s each on 16 vCPUs (AMD EPYC, Intel Xeon).", "melt and quench of the insulator on the channel with PET-MAD, 10 runs (233 atoms): 1,089 to 1,307 s each on 16 vCPUs (AMD EPYC).", "r²SCAN relaxation of the stack in our DFT code, 10 runs (233 atoms): 223 to 897 s each on 16 vCPUs (AMD EPYC, Intel Xeon)."]}